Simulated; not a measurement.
{"formula": "K2CaCu6O2(AsO4)4", "space_group": "C2", "property": "magnetic ground state among collinear orders", "method": {"name": "r²SCAN", "program": "dft", "known_error": "On insulators without a U in our tests, it told rightly whether a magnet has a net moment or is an antiferromagnet in 124 of 135, missed measured ordered moments by 0.4 μB on average, and gave an order to 9 of 22 that really have none. Its competing phases and elements may have used any of our builds. Put on one zero, their energies agreed within 0.13 meV per atom in nine of ten, but about one magnetic run in fifty ended in another state."}, "notes": ["The moments are spins alone, and a site's is that within a sphere whose radius is about 0.4 of its atom's shortest bond.", "A label such as Cu1 counts that element's sites, in the structure's order."], "caution": "Some of these results are doubtful; see the notes after them.", "values": {"magnetic_order": "antiferromagnetic", "kind_of_order_is_decided_in_this_method": true, "net_moment_μB_per_formula_unit": 0.0, "site_moments_μB": {"Cu1": [0.67, -0.67], "Cu2": [0.61, -0.61], "Cu3": [0.66, -0.66], "Cu4": [0.64, -0.64], "O1": [0.05, -0.05], "O4": [0.18, -0.18], "O5": [0.05, -0.05], "O6": [0.04, -0.04], "O7": [0.04, -0.04], "O8": [0.04, -0.04], "O9": [0.05, -0.05]}, "list_of_orders": [{"order": "the ground state's order (spins opposed in none of the Cu1–Cu2 pairs at 2.75 Å, all at 2.91 Å, all of the Cu3–Cu4 pairs at 2.96 Å, all of the Cu2–Cu4 pairs at 3.58 Å and none of the Cu3–Cu3 pairs at 4.77 Å)", "energy_meV_per_magnetic_atom": -28}, {"order": "spins opposed in none of the Cu1–Cu2 pairs at 2.75 Å, all at 2.91 Å, all of the Cu3–Cu4 pairs at 2.96 Å, all of the Cu2–Cu4 pairs at 3.58 Å and all of the Cu3–Cu3 pairs at 4.77 Å", "energy_meV_per_magnetic_atom": -28}, {"order": "spins opposed in none of the Cu1–Cu2 pairs at 2.75 Å, none at 2.91 Å, all of the Cu3–Cu4 pairs at 2.96 Å, all of the Cu2–Cu4 pairs at 3.58 Å and none of the Cu3–Cu3 pairs at 4.77 Å", "energy_meV_per_magnetic_atom": -26}, {"order": "spins opposed in all of the Cu1–Cu2 pairs at 2.75 Å, none at 2.91 Å, none of the Cu3–Cu4 pairs at 2.96 Å, all of the Cu2–Cu4 pairs at 3.58 Å and all of the Cu3–Cu3 pairs at 4.77 Å", "energy_meV_per_magnetic_atom": -25}, {"order": "parallel spins", "energy_meV_per_magnetic_atom": 0}]}, "structure": {"cell": {"a": 17.356, "b": 5.657, "c": 8.571, "beta": 92.89}, "sites": [["K", "4c", 0.2042, 0, 0.7926], ["Ca", "2a", 0, 0.0576, 0], ["Cu", "2b", 0, 0.3, 0.5], ["Cu", "2b", 0, 0.7861, 0.5], ["Cu", "4c", 0.0831, 0.5218, 0.23], ["Cu", "4c", 0.1771, 0.4604, 0.5253], ["As", "4c", 0.0898, 0.5161, 0.8501], ["As", "4c", 0.1461, 0.004, 0.3514], ["O", "4c", 0.0169, 0.3345, 0.7799], ["O", "4c", 0.0634, 0.7992, 0.8467], ["O", "4c", 0.0743, 0.0372, 0.4821], ["O", "4c", 0.0735, 0.5494, 0.4557], ["O", "4c", 0.11, 0.3987, 0.0301], ["O", "4c", 0.1123, 0.8666, 0.1882], ["O", "4c", 0.1707, 0.4806, 0.75], ["O", "4c", 0.1759, 0.2849, 0.3204], ["O", "4c", 0.2166, 0.8421, 0.4451]], "relaxed_in": "r²SCAN", "starting_structure": "a calculated one from the Materials Cloud three-dimensional crystals database, as copied in the data set Massive Atomic Diversity"}, "ground_state": {"method": "r²SCAN", "program": "dft", "energy_above_hull_meV_per_atom": 6}, "notes_on_the_results": {"notes": ["By their coarse meshes of k-points, the list's energies can be several meV off.", "Spins are parallel out to 2.75 Å, and opposed in all of the Cu1–Cu2 pairs at 2.91 Å and in all of the Cu3–Cu4 pairs at 2.96 Å.", "This is the lowest state found from 62 collinear starts. The list's distances and energies, per Cu, are from rougher runs with fewer k-points, on one structure close to the final one. With the two compared states relaxed and with the full k-points, this state lies 25 meV per Cu below parallel spins. The list leaves out further states, from −23 up.", "Without a U, the gap in r²SCAN of a compound with moments on an open d shell can be several times too narrow."]}}